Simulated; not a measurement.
{"formula": "MgCN2", "space_group": "P6_3/mmc", "property": "point defect", "of": {"defect": "Dy on Mg's site"}, "method": {"name": "HSE06 supercell at one k-point, with the atoms held where r²SCAN left them after a search in PBEsol, and corrected for its size, with the 4f electrons of Dy held in the core, as many as Dy³⁺ has", "program": "VASP 6.6.1, with our DFT code for the band gap and the permittivities, and pydefect 0.10.1 for the correction", "known_error": "This sort of defect wasn't checked systematically, but donors' levels deeper than 0.1 eV were 0.3 eV from measured ones on average, and anion vacancies' 0.5 eV; any level at which the 4f shell of Dy gains or loses an electron is missing, and so is any charge that needs one."}, "notes": ["Charges from +1 to −1 were calculated, in a supercell of 72 atoms whose images lie 9.8 Å apart. There, at one mean-value k-point, away from Γ, VASP relaxed eleven defect structures with PBEsol, and then, with r²SCAN, the best at each charge that the defect held. A relaxation stops, often at its first step in the second functional, once it is predicted to gain under 4 meV more in the first or 8 meV in the second, and that gain is counted. One that runs out of steps may have up to 50 meV left. The size correction (after Kumagai and Oba) uses a static permittivity of 6.0 to 12.1 by axis.", "The 4f electrons of Dy are held in the core, so any band edge, level or trapping that they would bring is left out.", "This Dy has its usual valence at a charge of +1, so at −1 the last electrons may be trapped on the host's atoms beside it. Only the nearest neighbours are listed, so longer bonds may be left out.", "The remaining notes are on the crystal's structure and ground state.", "The gap in r²SCAN is typically 20 to 30% too narrow, by our tests."], "caution": "Some of these results are doubtful; see the notes after them.", "values": {"host_band_gap_eV": 4.97, "stable_charges": [1, -1], "further_charges_may_be_stable": true, "transition_levels": [{"charges": "+1/-1", "above_valence_band_eV": 3.89, "below_conduction_band_eV": 1.08}]}, "structure": {"cell": {"a": 3.263, "c": 9.421}, "sites": [["Mg", "2a", 0, 0, 0], ["C", "2c", "1/3", "2/3", 0.25], ["N", "4f", "1/3", "2/3", 0.1202]], "relaxed_in": "r²SCAN", "starting_structure": "a calculated one from the Alexandria database"}, "ground_state": {"method": "r²SCAN", "program": "our DFT code", "energy_above_hull_meV_per_atom": 0, "magnetic_order": "none"}, "notes_on_the_results": {"notes": ["VASP then ran HSE06 on three of the defect's structures and on the perfect cell, with the atoms held. Those are the states that were stable in r²SCAN or might become so, and the hybrid hasn't tested any other charge. The valence-band top is the perfect cell's highest level, moved by r²SCAN's step from its k-point to the true top, and the gap of 5.0 eV is HSE06's by our DFT code.", "As the Fermi level rises through the gap, the defect's charge goes from +1 to −1. (+1/−1) lies 3.89 eV above the valence-band top and 1.08 eV below the conduction-band bottom. It takes more than one electron at once, but there the charge 0 lies 0.03 eV higher, so near that a negative U isn't shown.", "Counting from the valence-band top, the study from r²SCAN's energies, in the same gap, has (+1/−1) at 3.81 eV.", "At a charge of +1, it has 6 N at 2.32 Å, where Mg had 6 N at 2.20 Å. At a charge of −1, it has 6 N at 2.25 to 2.48 Å and 2 C at 2.52 Å, where Mg had 6 N at 2.20 Å, and lies 0.3 Å off the site.", "HSE06 often makes so wide a gap too narrow, by a few tenths of an eV or, in the widest, by over 2 eV, so levels may lie further from one edge or both than is given, and one just inside the true gap may be missed.", "Another form of this crystal is 1 meV per atom lower, so this one may be unstable to a distortion that this supercell can't hold."]}, "run_times": {"this_property": ["Our DFT code, r²SCAN single point (8 atoms, 147 k-points): 5 s on 4 vCPUs (AMD EPYC).", "Our DFT code, HSE06 single point (8 atoms, 72 k-points): 5 s on 16 vCPUs (Intel Xeon).", "Our DFT code, r²SCAN single point with band energies (8 atoms, 243 k-points, bands at 4 k-points): 3 s on 4 vCPUs (AMD EPYC).", "Our DFT code, r²SCAN DFPT Γ-point phonons, permittivity and Born charges with their ground state (8 atoms, 147 k-points, further k-points of its own for the field's response): 25 s on 4 vCPUs (AMD EPYC).", "pydefect, finite-size charge corrections, 12 runs: 2 to 4 s each on 4 vCPUs (AMD EPYC), summing to 31 s.", "Its runs, timed or not, include those on the perfect crystal, and the semilocal search for the defect's structures."]}}